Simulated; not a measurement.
{"step": "cyclo[C(CH3)(SiH2)CHCHCHCH]* → cyclo[C(CH3)(SiH)CHCHCHCH]* + H*", "face": "ZrSi₂(021)", "about": "Part of a network of reactions for the thermal atomic layer deposition of ZrSi2 on itself. The slab was cut from the crystal at rev-vdW-DF2's lattice (a = 3.698, b = 14.789, c = 3.674 Å), and is 8.9 Å thick, with its lowest 56% of atoms held and Si outermost. In rev-vdW-DF2 it had the lowest surface energy, by only 2.8%, of 36 endings of 9 low-index faces that aren't polar, each in its smallest cell, at chemical potentials midway between those of the film's equilibria with its two neighbouring solids. In rev-vdW-DF2's tests of this slab with Cl, CO and an adatom, a finer k-mesh than the energies' moved an energy of adsorption by up to 0.02 eV (1.3%), a wider cell (where the site was the same) by 0.03 eV (2.3%), and more held layers by 0.10 eV (7.1%), where the percentages are of those energies' mean size. By rev-vdW-DF2's static energies this ending would take up more Si even at the film's Si-poor limit, so a lone fragment here binds to a face that would probably be partly covered.", "method": "Plane-wave PAW DFT in our DFT code. rev-vdW-DF2 made the structures and vibrations, from starts that learned potentials proposed, and r²SCAN+rVV10, optB88-vdW and RPBE are single points on those structures. optB88-vdW is close kin to rev-vdW-DF2, so their agreement shows little, and RPBE has no dispersion, so it binds large fragments too weakly. A star marks what is adsorbed. Each fragment is alone in its cell on a clean face, where a film that grows is crowded and rough. Energies are electronic, with no zero-point energy unless they say so. The slab is Zr18Si36, with its lowest 30 atoms held, in a cell of 0.92 nm² by 27.5 Å, with a dipole correction. Its k-mesh is 2×2 shifted for structures and 3×3 for energies, which are extrapolated from a Gaussian smearing of 0.2 eV. Each energy had a search for lower electronic states. rev-vdW-DF2's also tested for a magnet, and the other methods have spin only where it found one. Wavenumbers are with the slab held still, so by the reduced mass the stretch of a bond to one of its atoms is too low, by up to about half where that atom is much the lighter. Reactants and products are each at their lowest found, and apart, from runs that aren't among those timed here. Atoms count as bonded within 1.22 times the sum of their covalent radii plus 0.1 Å, and hollows of different stacking aren't told apart.", "search": "The learned potential PET-MAD began 18 scans and 40 guesses with the bonds half made, and refined the lowest, which it also tried at 24 other places. Another learned potential climbed from 32 copies of the lowest tops. DFT tried 5 of the lowest paths, and a lower one may exist. Moves between sites and conformers are taken to be faster than the step. One calculator jumped between all these structures, which is the likely cause of any warning on its trajectory's energy.", "known_errors": ["Against 15 barriers of small molecules on Ru, Rh, Ir and NiAl, derived from measurements (three are those of functionals that match molecular beams, one of them RPBE), the mean absolute error was 0.41 eV (46% of the mean size) in rev-vdW-DF2, 0.50 (55%) in r²SCAN+rVV10, 0.35 (39%) in optB88-vdW and 0.16 (18%) in RPBE. On average rev-vdW-DF2 put the 7 from the gas 0.56 eV (77%) too low, the 5 splittings on the surface 0.29 eV (31%) too low and the 3 recombinations 0.28 eV (22%) too high. In rev-vdW-DF2, 29 differences between them of over 0.2 eV (0.87 on average) were 58% off, and 86% had the right sign. So rev-vdW-DF2 missed our pass mark (0.2 eV and 25%, with differences under 50% off and 85% right in sign). RPBE met it. Trends between faces are barely tested. No measured case had a halogen, a precursor or a large ligand, or was on Mo or a silicide.", "A random 162 steps were searched again on PET-MAD alone, about three times as hard and from another seed. In rev-vdW-DF2 its top was over 0.1 eV lower (about 14% of a typical barrier) in 24, and that much higher in 11. Only 10 of the lower ones were converged saddles that lead to the products, and those were at most 0.5 eV lower.", "As a test of the program alone, VASP made r²SCAN+rVV10 single points on the same structures for 1099 steps of smaller fragments without spin. Its barriers differed from our DFT code's by a mean 0.004 eV (0.6% of their mean size), and by at most 0.03."], "outcome": "The top is a saddle that was converged on DFT's forces, with a negative curvature along its mode. DFT relaxations from its two sides gave the structures before and after it. Those could stop at 0.05 eV/Å, so either may be a shelf and no true minimum.", "top_above_the_reactants_eV": {"rev-vdW-DF2": 0.54, "r²SCAN+rVV10": 0.7, "optB88-vdW": 0.54, "RPBE": 0.17, "range": "0.53 eV, 109% of their mean size (0.16 eV without RPBE)"}, "reaction_energy_eV": {"rev-vdW-DF2": -0.26, "r²SCAN+rVV10": -0.33, "optB88-vdW": -0.2, "RPBE": -0.32, "range": "0.13 eV, 47% of their mean size (0.13 eV without RPBE)", "signs": "agree"}, "rates": {"about": "By transition-state theory, at kT/h over the highest in free energy of the top and the two sides, with no tunnelling, diffusion or count of equivalent paths. Where two fragments meet, a constant is per site, and is to be multiplied by both coverages. The adsorbate's atoms vibrate harmonically on a rigid slab, with imaginary modes and those under 50 cm⁻¹ raised to that, which understates the entropy of what is loosely bound.", "°C": [200, 300, 400], "forward": {"rev-vdW-DF2_zero_point_change_to_the_top_eV": -0.05, "rev-vdW-DF2_prefactor_over_the_top_at_300_°C_per_s": "1.7e+14", "log10_rate_constant_per_s": {"rev-vdW-DF2": [9.0, 10.0, 10.7], "r²SCAN+rVV10": [7.3, 8.6, 9.5], "optB88-vdW": [9.0, 10.0, 10.7], "RPBE": [12.9, 13.1, 13.1], "range": [5.6, 4.5, 3.6], "range_without_RPBE": [1.7, 1.4, 1.2]}}, "backward": {"rev-vdW-DF2_zero_point_change_to_the_top_eV": -0.04, "rev-vdW-DF2_prefactor_over_the_top_at_300_°C_per_s": "3.5e+14", "log10_rate_constant_per_s": {"rev-vdW-DF2": [6.4, 7.9, 9.0], "r²SCAN+rVV10": [4.0, 5.9, 7.3], "optB88-vdW": [7.0, 8.4, 9.4], "RPBE": [9.7, 10.5, 11.0], "range": [5.7, 4.6, 3.7], "range_without_RPBE": [3.0, 2.5, 2.1]}}}, "in_rev-vdW-DF2": {"apart": {"cyclo[C(CH3)(SiH2)CHCHCHCH]*": "Si to 1 Si and 1 Zr; H to 1 Zr (×2); C to 1 Si and 1 Zr; C to 1 Si", "cyclo[C(CH3)(SiH)CHCHCHCH]*": "Si to 2 Si and 1 Zr; C to 1 Si (×2)", "H*": "H to 1 Si and 1 Zr"}, "along_the_path": {"before": {"eV_against_the_top_on_the_structures_mesh": -0.01, "parting_Si6–H7_Å": 1.63, "bonded": "Si to 1 Si and 2 Zr; H to 1 Zr (×2)"}, "top": {"eV_against_the_top_on_the_structures_mesh": 0.0, "parting_Si6–H7_Å": 1.82, "bonded": "Si to 1 Si and 2 Zr; H to 1 Si and 1 Zr; H to 1 Zr"}, "after": {"eV_against_the_top_on_the_structures_mesh": -0.09, "parting_Si6–H7_Å": 2.48, "bonded": "Si to 1 Si and 2 Zr; H to 1 Si and 1 Zr; H to 1 Zr"}}, "at_the_top": {"bonds_to_the_slab_Å": {"Si6–Si(s)": [2.3], "Si6–Zr(s)": [2.74, 2.88], "H7–Si(s)": [1.9], "H7–Zr(s)": [2.06], "H8–Zr(s)": [2.08]}, "own_bonds_Å": {"C1–C5": 1.53, "C5–Si6": 1.94, "Si6–H7": 1.82, "Si6–H8": 1.59, "C5–C9": 1.49, "C9–C11": 1.37, "C11–C13": 1.44, "C5–C15": 1.49, "C13–C15": 1.37}, "bader_charge_e": -0.49, "bader_charges_e": {"C1": 0.04, "C5": -0.56, "Si6": 1.14, "C9": -0.08, "C11": -0.03, "C13": -0.04, "C15": -0.08}, "work_function_eV": {"clean": 4.95, "with_it": 4.24}, "d_band_centre_of_the_bonded_atoms_when_clean_eV": 1.31, "largest_move_of_a_slab_atom_Å": 0.31, "wavenumbers_cm-1": "358i 36 44 52 102 152 164 217 239 280 292 317 426 471 578 579 715 720 750 756 807 855 899 912 944 1012 1034 1060 1067 1170 1188 1198 1249 1275 1357 1380 1429 1438 1444 1524 1557 2938 3003 3014 3104 3113 3124 3131", "structure_Å": "C1 0.00 0.00 3.78; H2 0.26 0.01 4.85; H3 -0.84 0.69 3.61; H4 -0.34 -1.02 3.52; C5 1.22 0.41 2.95; Si6 0.86 0.32 1.05; H7 2.56 0.61 0.48; H8 0.67 -1.24 0.83; C9 1.75 1.79 3.04; H10 1.12 2.68 3.06; C11 3.12 1.75 3.04; H12 3.78 2.61 3.03; C13 3.54 0.37 3.01; H14 4.58 0.04 2.98; C15 2.44 -0.44 2.98; H16 2.42 -1.53 2.95; Zr(s) 1.85 1.73 -1.09; Zr(s) -0.21 -1.33 -1.05; Si(s) -0.94 1.39 0.10; Si(s) 4.11 0.23 -0.56"}}, "run_times": ["a search for a fragment's poses with the learned potential PET-MAD (70 atoms): 634 s on 16 vCPUs (Intel Xeon).", "a search for a step's saddles with the learned potential PET-MAD (70 atoms): 609 s on 16 vCPUs (AMD EPYC).", "rev-vdW-DF2 search for a saddle and its ends in our DFT code, with the learned potential PET-MAD choosing the steps, 2 runs (70 atoms): 194 to 630 s each on 16 vCPUs (AMD EPYC).", "rev-vdW-DF2 relaxation of a slab in our DFT code (54 atoms): 18 s on 16 vCPUs (AMD EPYC).", "rev-vdW-DF2 single point on a slab in our DFT code, with a search for lower electronic states, 3 runs (54 to 70 atoms): 10 to 330 s each on 16 vCPUs (AMD EPYC, Intel Xeon).", "r²SCAN+rVV10 single point on a slab in our DFT code, with a search for lower electronic states, 2 runs (54 to 70 atoms): 115 to 227 s each on 16 vCPUs (Intel Xeon).", "optB88-vdW single point on a slab in our DFT code, with a search for lower electronic states, 2 runs (54 to 70 atoms): 32 to 75 s each on 16 vCPUs (Intel Xeon).", "RPBE single point on a slab in our DFT code, with a search for lower electronic states, 2 runs (54 to 70 atoms): 37 to 42 s each on 16 vCPUs (Intel Xeon).", "searches for saddles and their ends with a learned potential, and not DFT (70 atoms): 19 s on one shared H100.", "rev-vdW-DF2 force constants of an adsorbate by finite differences in our DFT code, 3 runs (70 atoms): 245 to 514 s each on 16 vCPUs (AMD EPYC, Intel Xeon)."]}